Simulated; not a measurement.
{"formula": "GaVO3", "space_group": "P2_1/m", "property": "effective masses", "method": {"name": "r²SCAN+U without spin–orbit coupling or phonons, as the bare bands' conductivity masses, averaged over each edge's carriers at 300 K", "program": "The DFT code and BoltzTraP2 26.3.1"}, "notes": ["A carrier's mass is the harmonic mean over directions.", "The distance to the next band is the least at one k-point, among the states within 0.1 eV of the edge.", "The masses are averaged over magnetic domains.", "The moments are held in their order, which a real crystal may have lost at 300 K. Another order, even of nearly the same energy, can halve or double a heavy mass.", "Values are capped at 50 mₑ. A heavier mass is only rough, and the interpolation's noise can make it far too light.", "These masses can depend strongly on the U, and with the same U two codes differed by a quarter in one of our tests. Real carriers in such a crystal may hop as small polarons, which are left out.", "The remaining notes are on the crystal's structure and ground state.", "In our tests on oxides, the gap in r²SCAN with a U missed measured ones by 0.5 eV on average, and was about as often too wide as too narrow.", "r²SCAN+U can choose the wrong magnetic order, or give one to a crystal that really has none."], "caution": "Some of these results are doubtful; see the notes after them.", "values": {"electron_mass_mₑ": 3.9, "electron_masses_by_direction_mₑ": {"along a": 1.8, "normal to the ab plane": 8.4, "along b": 11}, "electron_density_of_states_mass_mₑ": 4.6, "effective_density_of_conduction_states_at_300_K_per_cm3": 2.5e+20, "distance_to_the_next_conduction_band_of_its_spin_eV": 0.09, "hole_mass_mₑ": 7.1, "hole_masses_by_direction_mₑ": {"along b": 3.9, "along a": 6.4, "normal to the ab plane": "over 50"}, "hole_density_of_states_mass_mₑ": 11, "effective_density_of_valence_states_at_300_K_per_cm3": 9.7e+20, "distance_to_the_next_valence_band_of_its_spin_eV": 0.21}, "structure": {"cell": {"a": 5.068, "b": 3.118, "c": 7.317, "beta": 100.73}, "sites": [["Ga", "2e", 0.1533, 0.25, 0.1538], ["V", "2e", 0.2748, 0.25, 0.582], ["O", "2e", 0.4662, 0.25, 0.36], ["O", "2e", 0.7881, 0.25, 0.9628], ["O", "2e", 0.966, 0.25, 0.3579]], "relaxed_in": "r²SCAN+U (U = 1 eV on V)", "starting_structure": "a calculated one from the Alexandria database"}, "ground_state": {"method": "r²SCAN+U", "program": "dft", "energy_above_hull_meV_per_atom": 114, "magnetic_order": "antiferromagnetic"}, "notes_on_the_results": {"notes": ["Holes: 3.88 mₑ along b, 6.38 along a and 150 normal to the ab plane, with a harmonic mean of 7.12. Their density-of-states mass, with all bands and valleys, is 11.4 mₑ. At the edge's own wavevector, the next band of its spin lies 0.53 eV lower. Among the states within 0.1 eV of the edge, that vertical distance falls to about 0.21 eV.", "The gap of these bands, 1.98 eV, is well under HSE06's, 3.41, but HSE06 can overstate the gaps of such compounds, so either may be the nearer.", "The magnetic cell is twice as large as the crystal's primitive cell. That folds the bands, so the next band can be the same one, brought from another wavevector.", "The remaining notes are on the crystal's structure and ground state.", "The crystal lies 114 meV per atom above another structure of this formula, one from our own calculations in space group C2/c."], "on_the_method": {"known_error": "We have no test on magnets or on bands as narrow as its electrons' and holes', whose masses depend strongly on the functional and the U, and whose real carriers often hop as small polarons."}}, "run_times": {"this_property": ["r²SCAN+U single point with band energies, 6 runs (20 atoms, 192 k-points, spin-polarised): from 18 s (bands at 1 k-point) to 56 s (bands at 320 k-points) on 16 vCPUs (AMD EPYC), summing to 4.2 min.", "BoltzTraP2, band interpolation and Boltzmann transport (20 atoms, 12 bands, 646 irreducible k-points): 12 s on 4 vCPUs (AMD EPYC).", "Together these used 68 vCPU-minutes."]}}